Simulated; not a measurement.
{"formula": "Sc3BC3", "space_group": "Cmcm", "property": "relaxed structure and formation energy", "method": {"name": "r²SCAN", "program": "dft", "known_error": "On alloys and other crystals with few anions or none in our tests, it missed measured formation enthalpies by 0.05 eV per atom and volumes by 1.5% on average. Its competing phases and elements may have used any of our builds. Put on one zero, their energies agreed within 0.13 meV per atom in nine of ten, but about one magnetic run in fifty ended in another state."}, "notes": ["The hull is built from a list of measured and predicted phases of these elements, in the same method. Most of those were relaxed by a learned potential and then loosely by DFT, which in a few left the potential's cell as it was.", "In our tests the cohesive energies of 22 transition metals missed by 0.4 eV per atom on average, and a compound carries its elements' errors in proportion.", "The states at the Fermi level are averaged over about 0.1 eV.", "A label such as Sc1 counts that element's sites, in the structure's order.", "The formation energy is relative to hcp Sc (ferromagnetic in r²SCAN, unlike the real metal; the moments lower that metal by about 40 meV per Sc atom), α-rhombohedral B and graphite."], "values": {"formation_energy_eV_per_atom": -0.68, "energy_above_hull_meV_per_atom": 0, "cohesive_energy_eV_per_atom": 6.55, "band_gap_eV": 0.0, "states_at_fermi_level_per_eV_per_atom": 0.17, "unenhanced_sommerfeld_coefficient_mJ_per_K2_per_mol_of_atoms": 0.39, "density_g_per_cm3": 3.5, "volume_Å3_per_atom": 12.31, "magnetic_order": "none", "dimensions_of_bonding": 3, "is_polar": false, "nearest_neighbours_Å": {"B–C": 1.45, "Sc–C": 2.17}, "neighbours": {"Sc1": "6 C at 2.36 to 2.42 Å and 12 Sc at 3.20 to 3.35 Å [ScC₆ octahedron]", "Sc2": "5 C at 2.17 to 2.42 Å, 3 B (1 at 2.67 and 2 at 2.91 Å) and 9 Sc at 3.20 to 3.38 Å [1 more B at 3.14 Å]", "B": "2 C at 1.45 Å (180° apart) and 2 Sc at 2.67 Å", "C1": "6 Sc at 2.17 to 2.38 Å", "C2": "1 B at 1.45 Å and 5 Sc (1 at 2.35, 2 at 2.38 and 2 at 2.42 Å)"}, "lowest_mixture_of_other_formulas": [{"formula": "Sc2BC2", "space_group": "I4/mmm", "share_of_atoms": 0.714, "formation_energy_eV_per_atom": -0.705, "structure_is_from": "the Materials Project"}, {"formula": "Sc15C19", "space_group": "P4/mnc", "share_of_atoms": 0.157, "formation_energy_eV_per_atom": -0.563, "structure_is_from": "the Materials Project"}, {"formula": "Sc4C3", "space_group": "I-43d", "share_of_atoms": 0.129, "formation_energy_eV_per_atom": -0.641, "structure_is_from": "the Materials Project"}], "energy_above_that_mixture_meV_per_atom": -5}, "structure": {"cell": {"a": 4.735, "b": 4.746, "c": 15.333}, "sites": [["Sc", "4c", 0, 0.0649, 0.25], ["Sc", "8f", 0, 0.4398, 0.6086], ["B", "4a", 0, 0, 0], ["C", "4c", 0, 0.5673, 0.25], ["C", "8f", 0, 0.0673, 0.0921]], "relaxed_in": "r²SCAN", "before_relaxation": {"source": "a calculated one from the Open Quantum Materials Database", "space_group": "Cmcm", "cell": {"a": 4.737, "b": 4.757, "c": 15.258}, "sites": [["Sc", "4c", 0, 0.0841, 0.25], ["Sc", "8f", 0, 0.4238, 0.6074], ["B", "4a", 0, 0, 0], ["C", "4c", 0, 0.5882, 0.25], ["C", "8f", 0, 0.0865, 0.0913]]}}, "notes_on_the_results": {"notes": ["DFT reaches this structure both by itself and after a learned potential has taken the relaxation's first steps. No distortion of lower symmetry was looked for, except any that an order of spins or orbitals brings, so the crystal may be unstable against one.", "Through its 6 C, Sc1 shares edges with 12 Sc, and corners with 4 Sc (Sc–C–Sc 179 to 180°). Through its 5 C, Sc2 shares edges with 8 Sc, and corners with 5 Sc (Sc–C–Sc 168 to 178°). That count leaves out B.", "Another structure of this formula, one built by analogy with a form of Lu₃BC₃, in space group P4/mmm, is level with the crystal, and has nearly the same volume.", "No lower state came from starting with parallel spins.", "It has no gap, as the valence and conduction bands overlap, by at least 0.54 eV."]}, "run_times": {"relaxation_and_ground_state": ["The learned potential PET-MAD, first guess at the structure, which DFT may not use (14 atoms): 11 s on 4 vCPUs (Intel Xeon).", "r²SCAN single point, 5 runs (14 atoms): from 12 s (50 k-points, spin-polarised) to 18 s (192 k-points, spin-polarised, light settings) on 4 vCPUs (AMD EPYC), summing to 70 s.", "r²SCAN single point (14 atoms, 512 k-points): 11 s on 16 vCPUs (AMD EPYC).", "r²SCAN relaxation, 2 runs (14 atoms): 8 s (100 k-points, 5 steps) and 25 s (256 k-points, 14 steps) on 16 vCPUs (AMD EPYC).", "r²SCAN single point with band energies, 2 runs (14 atoms, 288 k-points): 11 s (bands at 238 k-points) and 19 s (bands at 739 k-points) on 16 vCPUs (AMD EPYC).", "r²SCAN single point with band energies, 2 runs (14 atoms, 288 k-points): 16 s (bands at 9 k-points) and 22 s (bands at 10 k-points) on 4 vCPUs (AMD EPYC).", "Together these used 28 vCPU-minutes."]}}